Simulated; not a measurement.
{"formula": "Li14Mn2Se9", "space_group": "P-3", "property": "effective masses", "method": {"name": "r²SCAN without spin–orbit coupling or phonons, as the bare bands' conductivity masses, averaged over each edge's carriers at 300 K", "program": "The DFT code and BoltzTraP2 26.3.1", "known_error": "We have no test on magnets, whose masses depend strongly on the functional."}, "notes": ["A carrier's mass is the harmonic mean over directions.", "The distance to the next band is the least at one k-point, among the states within 0.1 eV of the edge.", "The masses are averaged over magnetic domains.", "The moments are held in their order, which a real crystal may have lost at 300 K. Another order, even of nearly the same energy, can halve or double a heavy mass.", "The remaining notes are on the crystal's structure and ground state.", "r²SCAN can choose the wrong magnetic order, or give one to a crystal that really has none."], "caution": "The crystal's structure or ground state is in some doubt; see the notes after the results.", "values": {"electron_mass_mₑ": 1.1, "electron_masses_by_direction_mₑ": {"in the ab plane": 1.0, "along c": 1.2}, "electron_density_of_states_mass_mₑ": 1.4, "effective_density_of_conduction_states_at_300_K_per_cm3": 4.1e+19, "distance_to_the_next_conduction_band_of_its_spin_eV": 0.06, "hole_mass_mₑ": 2.3, "hole_masses_by_direction_mₑ": {"in the ab plane": 4.2, "along c": 1.2}, "hole_density_of_states_mass_mₑ": 4.2, "effective_density_of_valence_states_at_300_K_per_cm3": 2.1e+20, "distance_to_the_next_valence_band_of_its_spin_eV": 0.02}, "structure": {"cell": {"a": 7.396, "c": 10.37}, "sites": [["Li", "2c", 0, 0, 0.2503], ["Li", "6g", 0.0179, 0.3442, 0.0884], ["Li", "6g", 0.0332, 0.6745, 0.4109], ["Mn", "2d", "1/3", "2/3", 0.7453], ["Se", "1a", 0, 0, 0], ["Se", "2d", "1/3", "2/3", 0.9882], ["Se", "6g", 0.0236, 0.6867, 0.6621]], "relaxed_in": "r²SCAN", "starting_structure": "a calculated one from the Alexandria database"}, "ground_state": {"method": "r²SCAN", "program": "dft", "energy_above_hull_meV_per_atom": 11, "magnetic_order": "antiferromagnetic"}, "notes_on_the_results": {"notes": ["The magnetic cell is twice as large as the crystal's primitive cell. That folds the bands, so the next band can be the same one, brought from another wavevector.", "The remaining notes are on the crystal's structure and ground state.", "Without a U, the gap in r²SCAN of a compound with moments on an open d shell can be several times too narrow."]}, "run_times": {"this_property": ["r²SCAN single point with band energies, 7 runs (50 atoms, 48 k-points, spin-polarised): from 60 s (bands at 37 k-points) to 6.3 min (bands at 266 k-points) on 16 vCPUs, summing to 30 min.", "BoltzTraP2, band interpolation and Boltzmann transport (50 atoms, 30 bands, 551 irreducible k-points): 11 s on 4 vCPUs (AMD EPYC).", "Together these used 8.0 vCPU-hours."]}}